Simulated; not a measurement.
{"material": "amorphous SiO₂/largely crystalline HfO₂ with an oxide layer of 50% Ti and 50% U", "family": "dipole layers between amorphous silica and largely crystalline hafnia", "design": {"dopant": "U", "codopant": "Ti", "share": 50}, "added_cations_1e14_per_cm2": {"Ti": 3.63, "U": 3.63}, "method": "Learned potentials made this structure. NEP89 quenched the two films, and PET-MAD relaxed them, and then, with every mass set to 25 u, melted the middle of the stack at 5000 K, held it at 3200 K for 4.5 ps, cooled it to 1400 K in 9 ps and then to 100 K, and relaxed it. r²SCAN at 500 eV (PAW, Γ point, dipole correction) then relaxed it for up to 12 steps, towards 0.12 eV/Å. Atoms tagged 0 stayed where the potentials put them, and those tagged 2 moved as one body. The undoped stacks' and crystalline oxides' values were calculated beforehand in the DFT code, with the same PAW files. A threshold shift is the vacuum step of a blank, which is the same stack with a layer of HfO₂, less this stack's.", "check_against_measurements": "This method missed its check: for six elements, differences between mean shifts were 0.32 V off, where 0.25 was allowed and predicting no change gives 0.44. That supports a large change's direction, and not its size. The other quantities are unchecked. Measured with Ti alone, in other stacks: about +0.25 V for 1 nm of its oxide (Maeng et al., Applied Physics Letters 96, 082905, 2010). No measured shift was compared for U.", "limits": "There is no silicon channel, gate metal or fixed charge, and the layer was put at the interface by hand. The potentials have no explicit long-range electrostatics. PET-MAD's energies favour large dipoles more than r²SCAN's do, so it probably exaggerates differences between layers. The slab's free faces can set its gap. The melt's height is fixed by an assumed volume for each oxide, which the added thickness mostly repeats.", "note": "This is one small glass. Its step scatters from glass to glass by 0.6 to 1.2 V, depending on the layer, so only the mean of many is a prediction. A state's shares are as the DFT code divides it among the atoms, and another division would give other shares.", "zero_of_the_shifts": "The blank only adds HfO₂ to HfO₂, which should shift nothing, yet its vacuum step lies 0.26 ± 0.05 V from that of the stack with no layer, for an unknown cause. So the zero of these shifts is unsure by about that much, and those from the blank were mostly more negative than the measured ones. This layer's mean shift is negative from the blank and positive from the stack with no layer, so the calculation doesn't show which way it moves a threshold.", "threshold_shift_of_all_cells_V": {"mean": -0.193, "standard_error": 0.068, "cells": 116, "mean_from_the_stack_with_no_layer": 0.072}, "r2SCAN": {"vacuum_step_hafnia_less_silica_eV": -1.697, "slab_gap_eV": 1.793, "highest_filled_state_shares": {"O": 0.95, "Si": 0.0, "Hf": 0.04, "U": 0.0, "Ti": 0.0}, "lowest_empty_state_shares": {"O": 0.08, "Si": 0.0, "Hf": 0.0, "U": 0.92, "Ti": 0.0}, "threshold_shift_V": 0.112, "largest_force_left_eV_per_angstrom": 0.087, "dopants": {"Ti": {"effective_coordination_number": 4.33, "oxygen_bond_angstrom": 1.869, "share_of_its_oxygens_on_Si": 0.5, "share_of_its_oxygens_on_Hf": 0.19}, "U": {"effective_coordination_number": 4.69, "oxygen_bond_angstrom": 2.054, "share_of_its_oxygens_on_Si": 0.05, "share_of_its_oxygens_on_Hf": 0.76}}, "Si_O_Si_bridges": 40, "oxygens_on_one_Si": 16, "O_O_bonds": 0}, "structure_from_the_learned_potentials": {"cell_angstrom": [10.5, 10.5, 30.0], "elements": "O O Si O O O O Si O O O Si O O O Si O Si Si O O O O O O O Si O Si Si O O O Si O O Si O Si O Si O O O O Si O O Si O Si O O O O Si O O Si O O Si Si O O Si Si O Si Si O O O Hf O Hf O Hf Hf Hf Hf Hf O O O O O Hf O O O O O O O Hf O Hf O Hf O Hf O O Hf O Hf O Hf O O O Hf O O O O Hf O O O O O Hf O Hf Hf O O O Hf O Hf O O O O Hf O Hf O O O O O U U O O O O O O O O O Ti Ti Ti O O O O O O U O Ti O U O O", "tags": "0111011001111001111101001101100101010000011001100000110001111011000011011112221212222212111212112221222111221211112221221212112112111111222221211111111111111111111111111111", "positions_angstrom": [[8.967, 6.445, 8.373], [8.362, 1.478, 12.844], [0.277, 4.411, 11.44], [5.062, 6.712, 9.929], [9.405, 0.626, 8.259], [1.171, 2.304, 15.542], [9.456, 4.801, 10.528], [9.169, 3.607, 6.504], [5.308, 5.463, 5.545], [3.674, 4.854, 12.799], [5.677, 9.788, 19.006], [8.631, 4.929, 14.848], [5.697, 9.054, 10.752], [7.286, 8.563, 8.137], [1.901, 3.538, 7.786], [9.893, 1.62, 12.303], [7.763, 0.023, 10.211], [2.038, 4.362, 9.181], [9.291, 10.476, 9.734], [2.689, 9.327, 9.692], [4.008, 9.13, 7.626], [3.617, 4.723, 9.324], [6.119, 5.39, 7.978], [0.86, 5.498, 9.046], [5.896, 0.917, 11.661], [5.588, 3.177, 13.258], [3.455, 10.267, 8.621], [8.068, 5.774, 13.597], [2.716, 9.188, 11.302], [6.698, 5.622, 6.426], [3.082, 10.198, 5.464], [10.086, 0.86, 10.847], [2.336, 0.606, 7.797], [6.795, 10.087, 11.415], [7.866, 4.524, 6.079], [10.217, 5.226, 15.062], [9.377, 0.523, 6.632], [7.292, 7.122, 6.07], [1.704, 3.716, 6.183], [3.676, 7.601, 5.33], [1.979, 0.696, 6.203], [2.265, 0.149, 15.017], [6.037, 6.967, 12.394], [3.804, 6.419, 7.51], [4.608, 0.813, 9.144], [1.752, 1.499, 14.224], [4.064, 2.634, 11.211], [8.884, 2.026, 6.18], [8.414, 7.812, 9.048], [9.402, 3.874, 8.089], [4.685, 5.792, 8.701], [0.396, 0.261, 6.055], [1.484, 3.684, 10.555], [0.562, 1.021, 13.256], [2.661, 4.949, 5.621], [9.754, 5.168, 8.994], [0.123, 4.007, 5.822], [7.12, 7.438, 17.735], [4.031, 3.294, 12.726], [1.211, 9.014, 11.871], [7.639, 7.32, 10.396], [7.172, 8.71, 6.503], [8.176, 7.128, 16.579], [3.442, 0.117, 11.645], [8.358, 9.813, 6.134], [4.127, 9.036, 6.009], [3.829, 6.07, 5.927], [2.122, 2.226, 5.627], [6.092, 7.494, 10.855], [4.485, 1.117, 10.856], [5.762, 9.239, 5.837], [9.589, 8.863, 9.481], [2.118, 2.366, 19.162], [3.165, 8.916, 15.711], [2.448, 10.272, 18.862], [3.902, 9.499, 23.135], [0.401, 5.618, 24.615], [2.149, 1.663, 24.238], [3.879, 8.702, 18.975], [7.398, 4.255, 23.145], [5.793, 5.658, 20.588], [2.151, 6.915, 24.243], [9.14, 5.665, 22.663], [7.402, 8.063, 24.67], [9.138, 0.415, 22.652], [0.4, 8.061, 24.666], [2.191, 7.673, 19.549], [0.4, 4.252, 23.14], [7.968, 5.53, 16.244], [6.014, 1.192, 15.021], [7.323, 9.817, 21.04], [5.653, 8.385, 22.854], [7.769, 7.961, 15.232], [2.149, 5.664, 22.66], [0.283, 1.761, 20.922], [0.398, 8.632, 18.648], [7.398, 2.81, 24.668], [7.4, 9.501, 23.135], [9.147, 3.139, 22.851], [9.071, 5.531, 20.546], [9.149, 8.385, 22.851], [0.399, 9.5, 23.136], [7.395, 0.368, 24.609], [0.382, 4.658, 20.914], [7.172, 8.475, 19.422], [5.266, 5.861, 15.143], [9.146, 1.664, 24.237], [5.648, 3.138, 22.854], [2.169, 0.797, 20.608], [5.652, 5.667, 22.661], [7.416, 1.757, 20.295], [0.804, 5.766, 12.146], [4.256, 6.721, 13.325], [7.561, 6.921, 20.606], [3.902, 0.365, 24.608], [2.152, 3.136, 22.848], [0.4, 2.808, 24.66], [0.918, 6.351, 16.169], [5.647, 0.416, 22.65], [3.901, 8.06, 24.665], [2.807, 5.472, 15.975], [2.15, 8.385, 22.851], [7.389, 4.43, 21.098], [5.652, 6.914, 24.248], [1.867, 7.442, 14.425], [3.965, 3.248, 19.389], [5.648, 1.661, 24.238], [0.434, 0.162, 17.493], [8.517, 4.539, 18.777], [0.392, 0.368, 24.608], [5.6, 0.64, 20.519], [3.931, 1.856, 20.919], [1.58, 5.76, 19.657], [3.473, 2.465, 16.979], [8.952, 9.444, 19.0], [4.085, 10.454, 16.812], [7.397, 5.618, 24.625], [9.149, 6.916, 24.247], [3.897, 2.808, 24.667], [3.9, 4.252, 23.142], [2.147, 0.413, 22.655], [3.335, 5.082, 18.513], [3.9, 5.618, 24.617], [3.882, 9.791, 20.956], [4.043, 4.553, 20.968], [7.505, 3.025, 18.159], [9.225, 0.742, 20.341], [9.711, 7.852, 13.273], [3.345, 7.801, 11.904], [0.883, 5.408, 17.912], [9.718, 7.471, 17.007], [4.451, 8.352, 14.437], [5.157, 7.387, 19.837], [0.467, 9.803, 20.639], [5.783, 4.527, 18.895], [2.96, 2.371, 13.579], [5.284, 1.471, 16.66], [7.921, 7.644, 13.471], [0.884, 7.482, 12.838], [10.278, 6.979, 19.74], [9.274, 1.972, 18.647], [5.304, 1.876, 18.813], [10.229, 3.218, 12.367], [7.143, 1.346, 17.313], [7.446, 9.295, 12.641], [1.922, 1.284, 17.197], [8.104, 3.38, 14.828], [6.994, 2.246, 13.885], [5.782, 3.392, 16.688], [4.563, 5.47, 16.86], [1.59, 8.25, 16.973], [4.138, 7.656, 17.212]]}, "structure_after_r2SCAN": {"cell_angstrom": [10.5, 10.5, 30.0], "elements": "O O Si O O O O Si O O O Si O O O Si O Si Si O O O O O O O Si O Si Si O O O Si O O Si O Si O Si O O O O Si O O Si O Si O O O O Si O O Si O O Si Si O O Si Si O Si Si O O O Hf O Hf O Hf Hf Hf Hf Hf O O O O O Hf O O O O O O O Hf O Hf O Hf O Hf O O Hf O Hf O Hf O O O Hf O O O O Hf O O O O O Hf O Hf Hf O O O Hf O Hf O O O O Hf O Hf O O O O O U U O O O O O O O O O Ti Ti Ti O O O O O O U O Ti O U O O", "tags": "0111011001111001111101001101100101010000011001100000110001111011000011011112221212222212111212112221222111221211112221221212112112111111222221211111111111111111111111111111", "positions_angstrom": [[8.967, 6.445, 8.373], [8.394, 1.44, 12.821], [0.285, 4.398, 11.424], [5.066, 6.71, 9.933], [9.405, 0.626, 8.259], [1.256, 2.229, 15.541], [9.459, 4.804, 10.532], [9.169, 3.607, 6.504], [5.308, 5.463, 5.545], [3.711, 4.828, 12.795], [5.74, 9.762, 18.964], [8.66, 4.903, 14.798], [5.719, 9.045, 10.749], [7.286, 8.563, 8.137], [1.901, 3.538, 7.786], [9.924, 1.609, 12.281], [7.777, 0.039, 10.216], [2.038, 4.361, 9.173], [9.3, 10.475, 9.725], [2.692, 9.319, 9.687], [4.008, 9.13, 7.626], [3.614, 4.73, 9.333], [6.119, 5.39, 7.978], [0.86, 5.498, 9.046], [5.906, 0.898, 11.672], [5.615, 3.144, 13.248], [3.455, 10.267, 8.621], [8.093, 5.753, 13.552], [2.72, 9.188, 11.29], [6.698, 5.622, 6.426], [3.082, 10.198, 5.464], [10.117, 0.856, 10.83], [2.336, 0.606, 7.797], [6.814, 10.078, 11.408], [7.866, 4.524, 6.079], [10.252, 5.176, 15.02], [9.377, 0.523, 6.632], [7.292, 7.122, 6.07], [1.704, 3.716, 6.183], [3.676, 7.601, 5.33], [1.979, 0.696, 6.203], [2.344, 0.101, 14.937], [6.047, 6.949, 12.387], [3.804, 6.419, 7.51], [4.608, 0.813, 9.144], [1.805, 1.463, 14.185], [4.085, 2.621, 11.192], [8.884, 2.026, 6.18], [8.414, 7.812, 9.048], [9.402, 3.874, 8.089], [4.685, 5.792, 8.701], [0.396, 0.261, 6.055], [1.484, 3.667, 10.542], [0.593, 1.014, 13.239], [2.661, 4.949, 5.621], [9.754, 5.168, 8.994], [0.123, 4.007, 5.822], [7.191, 7.419, 17.694], [4.065, 3.27, 12.701], [1.218, 9.01, 11.868], [7.654, 7.312, 10.403], [7.172, 8.71, 6.503], [8.233, 7.105, 16.524], [3.459, 0.106, 11.644], [8.358, 9.813, 6.134], [4.127, 9.036, 6.009], [3.829, 6.07, 5.927], [2.122, 2.226, 5.627], [6.107, 7.484, 10.848], [4.504, 1.102, 10.845], [5.762, 9.239, 5.837], [9.59, 8.86, 9.492], [2.187, 2.283, 19.108], [3.203, 8.856, 15.646], [2.456, 10.187, 18.846], [3.967, 9.485, 23.102], [0.466, 5.604, 24.582], [2.214, 1.648, 24.205], [3.948, 8.667, 18.923], [7.462, 4.241, 23.112], [5.851, 5.636, 20.568], [2.215, 6.901, 24.21], [9.205, 5.651, 22.63], [7.467, 8.049, 24.636], [9.203, 0.4, 22.619], [0.465, 8.046, 24.632], [2.269, 7.623, 19.496], [0.465, 4.238, 23.107], [8.011, 5.51, 16.197], [6.046, 1.16, 15.017], [7.4, 9.801, 20.993], [5.718, 8.37, 22.821], [7.794, 7.942, 15.193], [2.214, 5.65, 22.626], [0.35, 1.723, 20.877], [0.49, 8.597, 18.594], [7.462, 2.796, 24.634], [7.464, 9.487, 23.102], [9.211, 3.124, 22.818], [9.133, 5.512, 20.509], [9.214, 8.371, 22.818], [0.464, 9.486, 23.103], [7.459, 0.354, 24.576], [0.439, 4.632, 20.867], [7.234, 8.444, 19.374], [5.321, 5.798, 15.136], [9.21, 1.65, 24.204], [5.713, 3.124, 22.82], [2.23, 0.756, 20.582], [5.716, 5.653, 22.628], [7.48, 1.741, 20.269], [0.831, 5.75, 12.129], [4.253, 6.707, 13.284], [7.618, 6.896, 20.56], [3.966, 0.351, 24.575], [2.216, 3.121, 22.815], [0.465, 2.794, 24.627], [0.963, 6.297, 16.112], [5.712, 0.401, 22.616], [3.965, 8.045, 24.632], [2.876, 5.433, 15.925], [2.215, 8.371, 22.818], [7.453, 4.411, 21.059], [5.716, 6.9, 24.215], [1.952, 7.398, 14.391], [4.026, 3.198, 19.363], [5.713, 1.647, 24.205], [0.505, 0.126, 17.421], [8.594, 4.498, 18.734], [0.457, 0.353, 24.575], [5.66, 0.6, 20.496], [3.993, 1.825, 20.891], [1.64, 5.721, 19.612], [3.594, 2.419, 16.966], [9.027, 9.418, 18.974], [4.072, 10.408, 16.824], [7.462, 5.604, 24.592], [9.214, 6.901, 24.214], [3.962, 2.793, 24.634], [3.965, 4.237, 23.109], [2.212, 0.398, 22.622], [3.409, 5.027, 18.449], [3.965, 5.603, 24.584], [3.95, 9.76, 20.906], [4.081, 4.54, 20.919], [7.544, 2.984, 18.188], [9.29, 0.685, 20.322], [9.76, 7.817, 13.316], [3.358, 7.803, 11.894], [0.95, 5.385, 17.861], [9.78, 7.435, 16.943], [4.541, 8.291, 14.437], [5.223, 7.344, 19.762], [0.527, 9.774, 20.618], [5.841, 4.463, 18.895], [3.001, 2.355, 13.56], [5.356, 1.426, 16.652], [7.948, 7.622, 13.438], [0.912, 7.463, 12.818], [10.352, 6.94, 19.683], [9.349, 1.9, 18.672], [5.388, 1.84, 18.804], [10.235, 3.209, 12.357], [7.218, 1.318, 17.297], [7.484, 9.275, 12.622], [2.039, 1.188, 17.159], [8.135, 3.355, 14.768], [7.029, 2.212, 13.847], [5.887, 3.366, 16.682], [4.626, 5.447, 16.83], [1.662, 8.186, 16.932], [4.207, 7.603, 17.155]]}, "run_times": ["melt and quench of 2 cells with the learned potential PET-MAD, 64 runs (172 atoms): 2,239 to 7,518 s each on 4 vCPUs (AMD EPYC, Intel Xeon).", "r²SCAN relaxation, 127 runs (172 atoms): 419 to 7,161 s each on 16 vCPUs (AMD EPYC, Intel Xeon).", "HSE06 single point, 3 runs (172 atoms): 728 to 854 s each on 16 vCPUs (AMD EPYC)."]}